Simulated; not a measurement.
{"formula": "HfTiBi4", "space_group": "I422", "property": "optical response and colour of a metal", "method": {"name": "r²SCAN+rVV10", "program": "dft", "known_error": "In our tests on 21 metals, its reflectance near 633 nm missed the measured one by 4 percentage points in the median, but by 19 to 28 in copper, TiN and AuAl₂, and in an earlier test by 38 in VN."}, "notes": ["The spectrum is that of independent particles, without local fields or spin–orbit coupling. The free electrons' damping isn't calculated, but taken as 0.1 eV. The transitions between bands are smeared by 0.1 eV, and their lifetimes, which would smooth peaks and dips, are left out.", "A reflectance is a flat surface's at normal incidence, and the colour is that of its mirror reflection in daylight. They and ε are means over polarisations. The film is free-standing and has that mean ε, and the sunlight is AM1.5G. The sphere is far smaller than the wavelength, and a value for a range is a mean over photon energy. The dip is the lowest clear local minimum from 390 to 750 nm, and its place is only rough.", "The lowest plasmon is taken as the first energy at which ε₁ rises through zero with an ε₂ under 2, or under 5 if that zero is sharp. The strongest peak of energy loss can lie far higher. Over 8 eV ε₁ often grazes zero, so the plasmon can be many eV wide, and another zero could have counted. Its energy hasn't been tested against measurement."], "caution": "The crystal's structure or ground state is in some doubt; see the notes after the results.", "structure": {"cell": {"a": 7.053, "c": 6.012}, "sites": [["Hf", "2a", 0, 0, 0], ["Ti", "2b", 0, 0, 0.5], ["Bi", "8j", 0.1545, 0.6545, 0.25]], "relaxed_in": "r²SCAN+rVV10", "starting_structure": "a calculated one from the Open Quantum Materials Database"}, "values": {"unscreened_plasma_energy_of_free_electrons_eV": 2.39, "least_unscreened_plasma_energy_over_polarisations_eV": 2.03, "polarisation_of_plasmon_and_onset": "along c", "lowest_plasmon_eV": 16.94, "interband_onset_eV": null, "reflectance_percent": {"450 nm": 58, "550 nm": 58, "633 nm": 58, "650 nm": 58}, "permittivity_at_633_nm": {"ε1": 8.9, "ε2": 32}, "dip_in_reflectance": {"wavelength_nm": 740, "reflectance_percent": 57}, "interband_ε2": {"0.5 eV": 61, "0.75 eV": 45, "1 eV": 41, "1.25 eV": 38, "1.5 eV": 31, "2 eV": 31, "3 eV": 25, "5 eV": 9.5}, "colour_CIELAB": {"L*": 81, "a*": 0, "b*": 0, "C*": 0}, "sunlight_absorbed_by_an_opaque_piece_percent": 41, "daylight_through_a_10_nm_film_percent": 14, "width_of_hyperbolic_range_eV": 0.0, "absorption_of_a_small_sphere_in_water_um2_per_um3": {"400 to 700 nm": 9.0, "700 to 1350 nm": 3.3}, "mean_interband_ε2_from_800_to_2500_nm": 43}, "ground_state": {"method": "r²SCAN+rVV10", "program": "dft", "energy_above_hull_meV_per_atom": 9, "magnetic_order": "none"}, "notes_on_the_results": {"notes": ["The free electrons' plasma energy is 2.39 eV (2.0 across c and 3.0 along c). The plasmon is given for light polarised along c, where the crystal conducts best. That polarisation's ε₁ first rises through zero at 0.31 eV, but with an ε₂ of 101 that is too damped to count as a plasmon. The lowest zero that is sharp, or has little loss, is the plasmon at 16.94 eV.", "Up to 8 eV, the mean ε₂ of the transitions between bands has a local peak of 64 at 0.6 eV. For light polarised along c, the ε₂ of the transitions between bands is already over 1 at 0.3 eV, the lowest energy that is looked at, so no onset is given. A clear window, in which it stays under 1 just above the plasmon, is looked for only where the plasmon lies under 5 eV.", "The absorption of a small sphere of it in water has no strong, clear peak between 0.5 and 5 eV, but rises to 53 μm² per μm³ by 5 eV. The sphere's plasmon needs ε₁ near −3.5 and a small ε₂.", "From 1.13 eV to 1.59 eV, ε₁ is negative for one polarisation and positive for another, and that is the widest of several such stretches. But to count as hyperbolic it has to be larger in size than ε₂ in both, and no such range is 0.05 eV wide. Within that stretch it comes nearest at 1.32 eV, where ε is 18 + 32i across c and −6.7 + 41i along c.", "The remaining notes are on the crystal's structure and ground state.", "Spin–orbit coupling takes the ground state's density of states at the Fermi level from 0.36 to 0.53 per eV per atom. So large a change may come from a sharp peak, and is then unreliable."]}, "run_times": {"this_property": ["r²SCAN+rVV10 single point with independent-particle optics (6 atoms, 360 k-points, 102 bands, k·p interpolation between the k-points): 57 s on 4 vCPUs (AMD EPYC)."]}}